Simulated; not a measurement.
{"formula": "ZnInAl", "space_group": "Pm", "property": "electric field gradients and quadrupole couplings", "method": {"name": "r²SCAN", "program": "dft", "known_error": "In our tests on 74 crystals, 83 quadrupole couplings of various elements lay typically 10% from the measured ones, and within 25% four times in five, though small ones can be far off."}, "notes": ["The gradients are for atoms at rest. Vzz is the tensor's principal value of largest size. A coupling is the size of eQVzz/h, for the isotope's tabulated quadrupole moment Q (Stone, IAEA, INDC(NDS)-0833, 2021). A site's number counts its element's sites in the structure's order.", "Spin–orbit coupling is left out, which can move the gradients at and beside In. In our tests it moved some heavy elements' by next to nothing, and Bi's in Bi₂Se₃ by over half."], "caution": "Some of these results are doubtful; see the notes after them.", "values": {"sites": {"Zn1": {"Vzz_1e21_V_per_m2": 4.45, "asymmetry": 0.56, "isotope": "67Zn", "quadrupole_coupling_size_MHz": 13.1, "highest_NQR_line_MHz": 3.74}, "Zn2": {"Vzz_1e21_V_per_m2": -3.52, "asymmetry": 0.63, "isotope": "67Zn", "quadrupole_coupling_size_MHz": 10.4, "highest_NQR_line_MHz": 2.92}, "In1": {"Vzz_1e21_V_per_m2": -5.94, "asymmetry": 0.81, "isotope": "115In", "quadrupole_coupling_size_MHz": 111, "highest_NQR_line_MHz": 17.5}, "In2": {"Vzz_1e21_V_per_m2": -8.79, "asymmetry": 0.45, "isotope": "115In", "quadrupole_coupling_size_MHz": 164, "highest_NQR_line_MHz": 26.9}, "Al1": {"Vzz_1e21_V_per_m2": -1.64, "asymmetry": 0.27, "Vzz_axis": "towards a neighbouring Zn", "isotope": "27Al", "quadrupole_coupling_size_MHz": 5.83, "highest_NQR_line_MHz": 1.72}, "Al2": {"Vzz_1e21_V_per_m2": -2.2, "asymmetry": 0.99, "isotope": "27Al", "quadrupole_coupling_size_MHz": 7.79, "highest_NQR_line_MHz": 2.06}}}, "structure": {"cell": {"a": 5.052, "b": 4.02, "c": 6.041, "beta": 99.29}, "sites": [["Zn", "1a", 0, 0, 0], ["Zn", "1b", 0.2883, 0.5, 0.1844], ["In", "1a", 0.11, 0, 0.5226], ["In", "1b", 0.6368, 0.5, 0.6248], ["Al", "1a", 0.4854, 0, 0.9401], ["Al", "1b", 0.7848, 0.5, 0.1847]], "relaxed_in": "r²SCAN", "starting_structure": "a calculated one from the Alexandria database"}, "ground_state": {"method": "r²SCAN", "program": "dft", "energy_above_hull_meV_per_atom": 74, "magnetic_order": "none"}, "notes_on_the_results": {"notes": ["By Löwdin's projections, Al1's p orbital along the axis of Vzz holds 1.00 electrons, and the two across it 0.79 each on average; Al2's p orbital along the axis of Vzz holds 1.04 electrons, and the two across it 0.77 each on average. These counts move charge from anions to cations, so they compare only between sites with like neighbours, and to about 0.03 electron. In our tests such counts followed large changes of a gradient, but not always those of about 10%.", "At Zn1, Zn2, In1 and In2, a coarser mesh of k-points may change the gradient by up to a quarter, or by 0.04 × 10²¹ V/m² where it is small.", "Where the asymmetry is near 1, Vzz's sign and axis say little."]}, "run_times": {"this_property": ["r²SCAN single point with electric field gradients, 2 runs (6 atoms): 23 s (1,584 k-points) and 55 s (3,136 k-points) on 16 vCPUs (Intel Xeon).", "r²SCAN single point (6 atoms, 672 k-points): 60 s on 4 vCPUs (Intel Xeon).", "Together these used 25 vCPU-minutes."]}}